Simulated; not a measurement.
{"formula": "VMnSi4", "space_group": "C2/m", "property": "electric field gradients and quadrupole couplings", "method": {"name": "r²SCAN", "program": "dft", "known_error": "In our tests on 74 crystals, none a known magnet or with a U, 83 quadrupole couplings lay typically 10% from the measured ones, but small ones can be far off, and in four salts with nearly degenerate d orbitals Fe's Mössbauer splittings were mostly 1.6 to 3 times too large."}, "notes": ["The gradients are for atoms at rest. Vzz is the tensor's principal value of largest size. A coupling is the size of eQVzz/h, for the isotope's tabulated quadrupole moment Q (Stone, IAEA, INDC(NDS)-0833, 2021). A site's number counts its element's sites in the structure's order.", "The gradients are those of the magnetic state, whose order, uneven filling of the orbitals or slight distortion can give a site a gradient or an asymmetry that the structure's symmetry forbids. Where it makes a site's atoms differ, the largest is given. An NQR line leaves out the hyperfine field of that order, which would split it.", "The remaining notes are on the crystal's structure and ground state.", "r²SCAN can give a metal moments that are too large, or that the real one lacks, and can choose the wrong order."], "caution": "Some of these results are doubtful; see the notes after them.", "structure": {"cell": {"a": 8.112, "b": 3.128, "c": 6.086, "beta": 112.01}, "sites": [["V", "2a", 0, 0, 0], ["Mn", "2c", 0, 0, 0.5], ["Si", "4i", 0.3349, 0, 0.1721], ["Si", "4i", 0.3381, 0, 0.6649]], "relaxed_in": "r²SCAN", "starting_structure": "a calculated one from the Alexandria database"}, "values": {"sites": {"V": {"Vzz_1e21_V_per_m2": -4.56, "asymmetry": 0.3, "Vzz_axis": "towards a neighbouring Si", "isotope": "51V", "quadrupole_coupling_size_MHz": 5.73, "highest_NQR_line_MHz": 1.22}, "Mn": {"Vzz_1e21_V_per_m2": -1.62, "asymmetry": 0.67, "isotope": "55Mn", "quadrupole_coupling_size_MHz": 12.9, "highest_NQR_line_MHz": 3.6}, "Si1": {"Vzz_1e21_V_per_m2": -2.28, "asymmetry": 0.53}, "Si2": {"Vzz_1e21_V_per_m2": -0.94, "asymmetry": 0.73}}}, "ground_state": {"method": "r²SCAN", "program": "dft", "energy_above_hull_meV_per_atom": 39, "magnetic_order": "ferromagnetic"}, "notes_on_the_results": {"notes": ["By Löwdin's projections, V's d orbitals hold 4.31 electrons, and dxy + dx²−y² − (dxz + dyz)/2 − dz² is −0.16, with z along the axis of Vzz. These counts move charge from anions to cations, so they compare only between sites with like neighbours, and to about 0.03 electron. A positive imbalance makes Vzz more positive, but uneven p orbitals, which aren't counted, often outweigh it.", "At Mn, Si1 and Si2, a coarser mesh of k-points may change the gradient by up to a quarter, or by 0.04 × 10²¹ V/m² where it is small."]}, "run_times": {"this_property": ["r²SCAN single point with electric field gradients, 2 runs (6 atoms, spin-polarised): 59 s (2,800 k-points) and 2.1 min (6,084 k-points) on 16 vCPUs (AMD EPYC).", "r²SCAN single point (6 atoms, 1,440 k-points, spin-polarised): 31 s on 16 vCPUs (AMD EPYC).", "Together these used 58 vCPU-minutes."]}}